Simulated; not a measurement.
{"formula": "FrCuPaS3", "space_group": "Cmcm", "property": "relaxed structure and formation energy", "method": {"name": "r²SCAN+rVV10", "program": "dft", "known_error": "On compounds of Pa to Cm in our tests, with or without rVV10, it missed over 50 measured formation enthalpies by 0.07 to 0.08 eV per atom and 147 volumes by 2.2% on average."}, "notes": ["A learned potential took the relaxation's first steps, and DFT finished it. No distortion of lower symmetry was looked for, except any that an order of spins or orbitals brings, so the crystal may be unstable against one.", "The values with spin–orbit coupling rest on a further run, with no atom moved and the spins started along c. All the others leave it out. With Pa to Cm we haven't tested the coupling's effect on the formation energy against measurement, and it can differ much between functionals and between programs.", "The hull is built from a list of measured and predicted phases of these elements, in the same method. Most of those were relaxed by a learned potential and then loosely by DFT, which in a few left the potential's cell as it was.", "A label such as S1 counts that element's sites, in the structure's order.", "Our list of phases has no other structure of this formula, so none was compared.", "Nearly all the compounds of Fr from which the hull is built are copies of like elements' compounds, so a missing competing phase is likelier than usual.", "Few compounds of Pa have been made, so a missing competing phase is likelier than usual.", "A partly filled 5f shell has several states in r²SCAN, and a calculation can end in one that is up to 0.1 eV per atom above the lowest, with another gap and another ranking of the magnetic orders.", "The moments on protactinium are the spins alone, without the orbital moment, which opposes the spin and is usually as large or larger. The real moments on protactinium, and their order, may be quite different, or they may vanish.", "Francium and protactinium have no stable isotopes, so this crystal is radioactive.", "Its gap is called direct or indirect in the zone of the magnetic cell, which is twice as large as the crystal's primitive cell and folds its bands. r²SCAN puts the filled 5f levels of protactinium too high and the empty ones too low, so the real gap may be much wider than r²SCAN's.", "With spin–orbit coupling a gap in r²SCAN+rVV10 is usually too narrow, so it needn't be nearer the real one than the gap without.", "r²SCAN+rVV10 can choose the wrong magnetic order, or give one to a crystal that really has none."], "caution": "Some of these results are doubtful; see the notes after them.", "values": {"formation_energy_eV_per_atom": -1.525, "energy_above_hull_meV_per_atom": 0, "band_gap_eV": 0.72, "gap_is_direct": true, "least_direct_gap_eV": 0.72, "density_g_per_cm3": 6.24, "volume_Å3_per_atom": 27.22, "magnetic_order": "antiferromagnetic", "kind_of_order_is_decided_in_this_method": true, "net_moment_μB_per_formula_unit": 0.0, "formation_energy_with_spin_orbit_eV_per_atom": -1.523, "band_gap_with_spin_orbit_eV": 0.58, "dimensions_of_bonding": 3, "is_polar": false, "nearest_neighbours_Å": {"Cu–S": 2.31, "Pa–S": 2.72, "Fr–S": 3.56}, "neighbours": {"Fr": "8 S (2 at 3.56, 4 at 3.63 and 2 at 3.80 Å)", "Cu": "4 S (2 at 2.31 and 2 at 2.41 Å) and 4 Pa at 3.34 Å [CuS₄ tetrahedron, angles 107 to 117°]", "Pa": "6 S (2 at 2.72 and 4 at 2.75 Å) and 4 Cu at 3.34 Å [PaS₆ octahedron, angles 85 to 95°]", "S1": "2 Cu at 2.41 Å (114° apart), 2 Pa at 2.72 Å and 2 Fr at 3.56 Å", "S2": "1 Cu at 2.31 Å, 2 Pa at 2.75 Å and 3 Fr (2 at 3.63 and 1 at 3.80 Å)"}, "lowest_mixture_of_other_formulas": [{"formula": "FrPaS3", "space_group": "Pm-3m", "share_of_atoms": 0.833, "formation_energy_eV_per_atom": -1.812, "structure_is_by_analogy": true}, {"formula": "Cu", "share_of_atoms": 0.167}], "energy_above_that_mixture_meV_per_atom": -15}, "structure": {"cell": {"a": 4.044, "b": 15.476, "c": 10.437}, "sites": [["Fr", "4c", 0, 0.2604, 0.25], ["Cu", "4c", 0, 0.5346, 0.25], ["Pa", "4a", 0, 0, 0], ["S", "4c", 0, 0.9497, 0.25], ["S", "8f", 0, 0.3871, 0.5614]], "relaxed_in": "r²SCAN+rVV10", "before_relaxation": {"source": "a guess, made by putting other elements into another crystal's structure, with its cell estimated from like compounds, by learned potentials and a fit to DFT's volumes", "space_group": "Cmcm", "cell": {"a": 4.049, "b": 15.677, "c": 10.465}, "sites": [["Fr", "4c", 0, 0.2589, 0.25], ["Cu", "4c", 0, 0.5332, 0.25], ["Pa", "4a", 0, 0, 0], ["S", "4c", 0, 0.9457, 0.25], ["S", "8f", 0, 0.3875, 0.5632]]}}, "notes_on_the_results": {"notes": ["Through its 4 S, Cu shares edges with 4 Pa, and corners with 2 Cu (Cu–S–Cu 114°). Through its 6 S, Pa shares edges with 4 Cu and 2 Pa, and corners with 2 Pa (Pa–S–Pa 147°). That count leaves out Fr.", "The formation energy is relative to bcc Fr (a calculated form, as the solid has never been made), fcc Cu, tetragonal Pa and orthorhombic S₈.", "The relaxed crystal is itself among the listed phases, one built by analogy with a form of CsCuUS₃.", "Spin–orbit coupling changes the gap by at most a third, and on average narrows the direct gaps by under a third of the least one, so the bands are taken not to be inverted by it. Its band edges weren't searched for again with spin–orbit coupling, so its gap with that may be too wide."]}, "run_times": {"relaxation_and_ground_state": ["The learned potential PET-MAD, first guess at the structure, which DFT may not use (12 atoms): 17 s on 4 vCPUs (AMD EPYC).", "r²SCAN+rVV10 single point, 2 runs (12 atoms): 87 s (48 k-points, spin-polarised) and 88 s (144 k-points, light settings) on 4 vCPUs (Intel Xeon).", "r²SCAN+rVV10 single point, 13 runs (spin-polarised): from 51 s (12 atoms, 375 k-points) to 5.5 min (24 atoms, 60 k-points) on 16 vCPUs, summing to 26 min.", "r²SCAN+rVV10 relaxation, 2 runs (spin-polarised, 7 steps): 3.4 min (24 atoms, 36 k-points) and 7.7 min (12 atoms, 120 k-points) on 16 vCPUs.", "r²SCAN+rVV10 single point with band energies, 3 runs (24 atoms, spin-polarised): from 2.6 min (60 k-points, bands at 35 k-points) to 6.9 min (60 k-points, bands at 87 k-points) on 16 vCPUs, summing to 14 min.", "r²SCAN+rVV10+SOC single point with band energies (24 atoms, 20 k-points, bands at 16 k-points): 34 min on 16 vCPUs (Intel Xeon).", "Together these used 23 vCPU-hours."]}}